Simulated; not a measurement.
{"formula": "RbPa2SbS8", "space_group": "Cm", "property": "electric field gradients and quadrupole couplings", "method": {"name": "r²SCAN+rVV10", "program": "dft", "known_error": "In our tests on 74 crystals, 83 quadrupole couplings of various elements lay typically 10% from the measured ones, and within 25% four times in five, though small ones can be far off."}, "notes": ["The gradients are for atoms at rest. Vzz is the tensor's principal value of largest size. A coupling is the size of eQVzz/h, for the isotope's tabulated quadrupole moment Q (Stone, IAEA, INDC(NDS)-0833, 2021). A site's number counts its element's sites in the structure's order. The gradients are calculated with harder PAW data than usual, which can change the gradients at elements other than Pa by about a tenth.", "Spin–orbit coupling is left out, which can move the gradients at and beside Pa and Sb. In our tests it moved some heavy elements' by next to nothing, and Bi's in Bi₂Se₃ by over half.", "The remaining notes are on the crystal's structure and ground state.", "Few compounds of Pa have been made, so a missing competing phase is likelier than usual.", "Without spin–orbit coupling, a narrow gap in r²SCAN+rVV10 of a compound of Sb, Te, Hg or Tl can be too wide as well as too narrow.", "With spin–orbit coupling a gap in r²SCAN+rVV10 is usually too narrow, so it needn't be nearer the real one than the gap without."], "caution": "Some of these results are doubtful; see the notes after them.", "values": {"sites": {"Rb": {"Vzz_1e21_V_per_m2": 2.68, "asymmetry": 0.93, "isotope": "87Rb", "quadrupole_coupling_size_MHz": 8.64, "highest_NQR_line_MHz": 4.9}, "Pa": {"Vzz_1e21_V_per_m2": -29.4, "asymmetry": 0.29, "Vzz_axis": "at 34° to its shortest bond (to S)"}, "Sb": {"Vzz_1e21_V_per_m2": -24.8, "asymmetry": 0.92, "isotope": "121Sb", "quadrupole_coupling_size_MHz": 326, "highest_NQR_line_MHz": 87.2}, "S1": {"Vzz_1e21_V_per_m2": 11.1, "asymmetry": 0.52, "isotope": "33S", "quadrupole_coupling_size_MHz": 18.7, "highest_NQR_line_MHz": 9.75}, "S2": {"Vzz_1e21_V_per_m2": 11.3, "asymmetry": 0.54, "isotope": "33S", "quadrupole_coupling_size_MHz": 19.0, "highest_NQR_line_MHz": 9.93}, "S3": {"Vzz_1e21_V_per_m2": 3.91, "asymmetry": 0.22, "isotope": "33S", "quadrupole_coupling_size_MHz": 6.56, "highest_NQR_line_MHz": 3.31}, "S4": {"Vzz_1e21_V_per_m2": 19.9, "asymmetry": 0.02, "isotope": "33S", "quadrupole_coupling_size_MHz": 33.4, "highest_NQR_line_MHz": 16.7}, "S5": {"Vzz_1e21_V_per_m2": 5.17, "asymmetry": 0.22, "isotope": "33S", "quadrupole_coupling_size_MHz": 8.67, "highest_NQR_line_MHz": 4.37}}}, "structure": {"cell": {"a": 7.801, "b": 10.847, "c": 7.452, "beta": 105.94}, "sites": [["Rb", "2a", 0, 0, 0], ["Pa", "4b", 0.1162, 0.2501, 0.5016], ["Sb", "2a", 0.4534, 0, 0.8379], ["S", "2a", 0.1516, 0, 0.6306], ["S", "2a", 0.649, 0, 0.6344], ["S", "4b", 0.316, 0.149, 0.3024], ["S", "4b", 0.3155, 0.3988, 0.3208], ["S", "4b", 0.436, 0.2424, 0.7682]], "relaxed_in": "r²SCAN+rVV10", "starting_structure": "a guess, made by putting other elements into another crystal's structure, and relaxing or resizing it with learned potentials"}, "ground_state": {"method": "r²SCAN+rVV10", "program": "dft", "energy_above_hull_meV_per_atom": 2, "magnetic_order": "none"}, "notes_on_the_results": {"notes": ["Where the asymmetry is near 1, Vzz's sign and axis say little."]}, "run_times": {"this_property": ["r²SCAN+rVV10 single point with electric field gradients (12 atoms, 128 k-points, 800 eV cutoff): 92 s on 16 vCPUs (Intel Xeon)."]}}